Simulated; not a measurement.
{"formula": "Tl2GaPuBr6", "space_group": "P2_1/c", "property": "magnetic ground state among collinear orders", "method": {"name": "r²SCAN+U (U = 1 eV on Pu)", "program": "dft", "known_error": "Our tests don't give its error for the magnetic order of a compound of Np or Pu, and it can choose the wrong order, or give one to a crystal that really has none."}, "notes": ["The moments are spins alone, and a site's is that within a sphere whose radius is about 0.4 of its atom's shortest bond.", "The values with spin–orbit coupling rest on a further run, with no atom moved and the spins started along c. All the others leave it out. A small change in an actinide's spin doesn't show that the coupling matters little.", "The moments on plutonium are the spins alone, without the orbital moment, which opposes the spin and is usually as large or larger. The real moments on plutonium, and their order, may be quite different, or they may vanish. With five 5f electrons plutonium's real moment is about 1 μB at most, and with six it is zero, so a larger spin here doesn't mean a larger real moment.", "This is the lowest state found from six collinear starts."], "caution": "Some of these results are doubtful; see the notes after them.", "values": {"magnetic_order": "ferromagnetic", "kind_of_order_is_decided_in_this_method": false, "net_moment_μB_per_formula_unit": 5.0, "magnetisation_T": 0.16, "site_moments_μB": {"Pu": 4.81}, "with_spin_orbit": {"sizes_of_spin_moments_μB": {"Pu": 4.64}, "net_spin_moment_μB_per_formula_unit": 4.85}, "without_it_on_the_same_k_points": {"sizes_of_spin_moments_μB": {"Pu": 4.81}, "net_spin_moment_μB_per_formula_unit": 5.0}}, "structure": {"cell": {"a": 7.566, "b": 8.428, "c": 13.095, "beta": 121.98}, "sites": [["Tl", "4e", 0.2012, 0.0942, 0.7416], ["Ga", "2a", 0, 0, 0], ["Pu", "2d", 0.5, 0, 0.5], ["Br", "4e", 0.134, 0.1744, 0.4491], ["Br", "4e", 0.2713, 0.7032, 0.4358], ["Br", "4e", 0.3888, 0.0414, 0.255]], "relaxed_in": "r²SCAN+U (U = 1 eV on Pu)", "starting_structure": "a calculated one from the Alexandria database"}, "ground_state": {"method": "r²SCAN+U", "program": "dft", "energy_above_hull_meV_per_atom": 59}, "notes_on_the_results": {"notes": ["The magnetic order is undecided, since the lowest states are too close to rank with confidence. One of them has opposed spins and no net moment, and the values are for another. The spins lie 7.6 Å or more apart and hardly couple, so they would be paramagnetic at all but the lowest temperatures.", "The electrons with a U may settle in several states, and this is the lowest that a search found in this cell."]}}